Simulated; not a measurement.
{"formula": "Li2LaNpO2Se2", "space_group": "P4mm", "property": "magnetic ground state among collinear orders", "method": {"name": "r²SCAN", "program": "dft", "known_error": "On compounds of Ce, Yb and the actinides in our tests, it told rightly whether a magnet has a net moment or is an antiferromagnet in 29 of 41, and gave moments to 30 of 43 that have no magnetic order."}, "notes": ["The moments are spins alone, and a site's is that within a sphere whose radius is about 0.4 of its atom's shortest bond.", "A partly filled 5f shell has several states in r²SCAN, and a calculation can end in one that is up to 0.1 eV per atom above the lowest, with another gap and another ranking of the magnetic orders.", "The moments on neptunium are the spins alone, without the orbital moment, which opposes the spin and is usually as large or larger. The real moments on neptunium, and their order, may be quite different, or they may vanish.", "r²SCAN puts the filled 5f levels of neptunium too high and the empty ones too low, so the real gap may be much wider than r²SCAN's."], "caution": "Some of these results are doubtful; see the notes after them.", "values": {"magnetic_order": "antiferromagnetic", "kind_of_order_is_decided_in_this_method": true, "net_moment_μB_per_formula_unit": 0.0, "site_moments_μB": {"Np": [3.33, -3.33]}, "list_of_orders": [{"order": "the ground state's order (spins opposed in all of the Np–Np pairs at 4.04 Å, none at 5.72 Å and none at 9.06 Å)", "energy_meV_per_magnetic_atom": -6.1}, {"order": "spins opposed in all of the Np–Np pairs at 4.04 Å, none at 5.72 Å and all at 9.06 Å", "energy_meV_per_magnetic_atom": -6.1}, {"order": "spins opposed in half of the Np–Np pairs at 4.04 Å, half at 5.72 Å and all at 9.06 Å", "energy_meV_per_magnetic_atom": -3.2}, {"order": "spins opposed in half of the Np–Np pairs at 4.04 Å, all at 5.72 Å and all at 9.06 Å", "energy_meV_per_magnetic_atom": -2.1}, {"order": "parallel spins", "energy_meV_per_magnetic_atom": 0}]}, "structure": {"cell": {"a": 4.042, "c": 9.056}, "sites": [["Li", "2c", 0.5, 0, 0], ["La", "1a", 0, 0, 0.3691], ["Np", "1b", 0.5, 0.5, 0.6399], ["O", "2c", 0.5, 0, 0.5078], ["Se", "1a", 0, 0, 0.8309], ["Se", "1b", 0.5, 0.5, 0.1743]], "relaxed_in": "r²SCAN", "starting_structure": "a calculated one from the Open Quantum Materials Database"}, "ground_state": {"method": "r²SCAN", "program": "dft", "energy_above_hull_meV_per_atom": null}, "notes_on_the_results": {"notes": ["By their coarse meshes of k-points, the list's energies can be several meV off.", "Spins are opposed in all of the Np–Np pairs at 4.04 Å and in none at 5.72 Å. The spins form alternating (110) layers, 2.9 Å apart.", "This is the lowest state found from seven collinear starts. The list's distances and energies, per Np, are from rougher runs with fewer k-points, on the structure relaxed from parallel spins. With the two compared states relaxed and with the full k-points, this state lies 6.2 meV per Np below parallel spins. The list leaves out further states.", "An order of the f orbitals shifts atoms by up to 0.02 Å, which is averaged out in the structure that is given.", "The gap can differ in other magnetic orders that lie close in energy.", "The f electrons can settle in several states here, and a plain start needn't reach the lowest. So after a first relaxation and search of the magnetic orders, the DFT code searched for it, on coarse settings and with no symmetry imposed. The r²SCAN structure and order were then found again, starting from that search's orbitals, which have less symmetry than the structure that is given, as the final ones may. A lower state may still exist, as in a larger cell. The starts and orders that this record tells of are the second search's. Each search of the orbitals was also tried with a negligible U, of 10⁻⁶ eV, which can change where it ends. The crystal isn't compared with competing phases, since their orbitals weren't searched in that way. The ground state wasn't run with spin–orbit coupling."]}}